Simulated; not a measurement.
{"series": "Wurtzites with 12 Mg on cation sites, in a cell of 48 formula units, stress-free", "what_changes": "the host", "about": "These values are gathered from the members' own records, and the series may have further members that aren't given here. A pair of members is compared in the methods that have both. The methods disagree on it if two put it in opposite orders, each by more than any stated margin, and it's otherwise too close to tell if one is within that margin. Signs are counted likewise. A percentage is null where the mean size is within the margin. Agreement between methods doesn't show that they're right.", "quantities": [{"quantity": "the rock salt phase's energy over the wurtzite phase's, in meV per formula unit", "methods_and_checks": ["DFT, from structures that the learned potential PET-MAD proposed. Each semilocal functional has its own relaxations, and any other method is a single point on those of r²SCAN+rVV10. Rock salt's cations are always quasi-random. The nearest checks against measurements follow, for r²SCAN+rVV10. The dopant's share past which rock salt is lower than wurtzite, against where it first appears in films: 33% off on 4 values (mark 25%). This missed our marks. It's 49% against 35 to 40% in AlScN, 37% against 58% in ZnMgO, and 19% against 30% in AlCrN."], "members": [{"member": "ZnO", "r²SCAN+rVV10": 50.1, "r²SCAN": 100.8, "PBEsol": 111.2, "LDA": 92.7, "HSE06": 153.9}, {"member": "BeO", "note": "No value, as the rock salt phase distorted past our own limit of 0.40 Å rms."}, {"member": "ZnS", "note": "Its own record lists a doubt. In r²SCAN, the rock salt phase distorted past our own limit of 0.40 Å rms.", "r²SCAN+rVV10": 388.1, "PBEsol": 364.8, "LDA": 366.9, "HSE06": 464.0}], "agreement": {"margin": 2.0, "all methods": {"on_each_member's_sign": {"agree": 2, "disagree": 0}, "on_each_pair's_order": {"agree": 1, "disagree": 0}}, "PBEsol against r²SCAN+rVV10": {"on_each_member's_sign": {"agree": 2, "disagree": 0}, "on_each_pair's_order": {"agree": 1, "disagree": 0}, "mean_difference": 18.9, "mean_absolute_difference_as_percent_of_the_mean_size": 19.3, "mean_absolute_difference_in_changes_between_members_as_percent_of_their_mean_size": 25.0}, "LDA against r²SCAN+rVV10": {"on_each_member's_sign": {"agree": 2, "disagree": 0}, "on_each_pair's_order": {"agree": 1, "disagree": 0}, "mean_difference": 10.7, "mean_absolute_difference_as_percent_of_the_mean_size": 14.6, "mean_absolute_difference_in_changes_between_members_as_percent_of_their_mean_size": 18.9}, "HSE06 against r²SCAN+rVV10": {"on_each_member's_sign": {"agree": 2, "disagree": 0}, "on_each_pair's_order": {"agree": 1, "disagree": 0}, "mean_difference": 89.8, "mean_absolute_difference_as_percent_of_the_mean_size": 41.0, "mean_absolute_difference_in_changes_between_members_as_percent_of_their_mean_size": 8.3}}}, {"quantity": "the wurtzite phase's gap, in eV", "methods_and_checks": ["DFT, from structures that the learned potential PET-MAD proposed. Each semilocal functional has its own relaxations, and any other method is a single point on those of r²SCAN+rVV10. The gap counts a defect's level. The nearest checks against measurements follow. The HSE06 gap, against AlScN, AlBN, AlYN and ZnMgO films: 12% off on 13 values (mark 10%); the changes are 39% off; 7 of 8 go the right way. This missed our marks."], "members": [{"member": "ZnO", "r²SCAN+rVV10": 1.83, "r²SCAN": 1.87, "PBEsol": 1.29, "LDA": 1.4, "HSE06": 3.15}, {"member": "BeO", "r²SCAN+rVV10": 6.5, "r²SCAN": 6.52, "PBEsol": 5.58, "LDA": 5.86, "HSE06": 7.56}, {"member": "ZnS", "r²SCAN+rVV10": 3.05, "r²SCAN": 3.05, "PBEsol": 2.4, "LDA": 2.43, "HSE06": 3.72}], "agreement": {"margin": 0.03, "all methods": {"on_each_member's_sign": {"agree": 3, "disagree": 0}, "on_each_pair's_order": {"agree": 3, "disagree": 0}}, "r²SCAN against r²SCAN+rVV10": {"on_each_member's_sign": {"agree": 3, "disagree": 0}, "on_each_pair's_order": {"agree": 3, "disagree": 0}, "mean_difference": 0.02, "mean_absolute_difference_as_percent_of_the_mean_size": 0.5, "mean_absolute_difference_in_changes_between_members_as_percent_of_their_mean_size": 0.9}, "PBEsol against r²SCAN+rVV10": {"on_each_member's_sign": {"agree": 3, "disagree": 0}, "on_each_pair's_order": {"agree": 3, "disagree": 0}, "mean_difference": -0.703, "mean_absolute_difference_as_percent_of_the_mean_size": 18.5, "mean_absolute_difference_in_changes_between_members_as_percent_of_their_mean_size": 8.1}, "LDA against r²SCAN+rVV10": {"on_each_member's_sign": {"agree": 3, "disagree": 0}, "on_each_pair's_order": {"agree": 3, "disagree": 0}, "mean_difference": -0.563, "mean_absolute_difference_as_percent_of_the_mean_size": 14.9, "mean_absolute_difference_in_changes_between_members_as_percent_of_their_mean_size": 4.5}, "HSE06 against r²SCAN+rVV10": {"on_each_member's_sign": {"agree": 3, "disagree": 0}, "on_each_pair's_order": {"agree": 3, "disagree": 0}, "mean_difference": 1.02, "mean_absolute_difference_as_percent_of_the_mean_size": 26.8, "mean_absolute_difference_in_changes_between_members_as_percent_of_their_mean_size": 13.9}}}, {"quantity": "the barrier to uniform reversal by the layered hexagonal structure, in meV per formula unit", "methods_and_checks": ["DFT, from structures that the learned potential PET-MAD proposed. Each semilocal functional has its own relaxations, and any other method is a single point on those of r²SCAN+rVV10. A barrier is its top over the starting state, so it leaves out the larger climb from any lower structure on the way. Barriers have no measured values. The nearest checks against measurements follow, for r²SCAN+rVV10. The steepest slope of a uniform reversal's energy against its polarisation, in stress-free cells, against alloy films' coercive fields: 4.0 times as large on 9 values (mark 50%). This missed our marks. In clamped AlScN it's 6 times. Films switch by nuclei and moving walls. That slope's relative changes, against those of coercive fields: the changes are 39% off; 12 of 14 go the right way. This met our marks."], "members": [{"member": "ZnO", "r²SCAN+rVV10": 63.9, "r²SCAN": 73.5, "PBEsol": 74.2, "LDA": 72.1, "HSE06": 84.4}, {"member": "BeO", "r²SCAN+rVV10": 237.9, "r²SCAN": 228.8, "PBEsol": 233.1, "LDA": 250.8, "HSE06": 228.8}, {"member": "ZnS", "r²SCAN+rVV10": 277.3, "r²SCAN": 281.7, "PBEsol": 261.5, "LDA": 275.7, "HSE06": 272.2}], "agreement": {"margin": 2.0, "all methods": {"on_each_member's_sign": {"agree": 3, "disagree": 0}, "on_each_pair's_order": {"agree": 3, "disagree": 0}}, "r²SCAN against r²SCAN+rVV10": {"on_each_member's_sign": {"agree": 3, "disagree": 0}, "on_each_pair's_order": {"agree": 3, "disagree": 0}, "mean_difference": 1.63, "mean_absolute_difference_as_percent_of_the_mean_size": 4.0, "mean_absolute_difference_in_changes_between_members_as_percent_of_their_mean_size": 8.8}, "PBEsol against r²SCAN+rVV10": {"on_each_member's_sign": {"agree": 3, "disagree": 0}, "on_each_pair's_order": {"agree": 3, "disagree": 0}, "mean_difference": -3.43, "mean_absolute_difference_as_percent_of_the_mean_size": 5.3, "mean_absolute_difference_in_changes_between_members_as_percent_of_their_mean_size": 12.2}, "LDA against r²SCAN+rVV10": {"on_each_member's_sign": {"agree": 3, "disagree": 0}, "on_each_pair's_order": {"agree": 3, "disagree": 0}, "mean_difference": 6.5, "mean_absolute_difference_as_percent_of_the_mean_size": 3.9, "mean_absolute_difference_in_changes_between_members_as_percent_of_their_mean_size": 6.8}, "HSE06 against r²SCAN+rVV10": {"on_each_member's_sign": {"agree": 3, "disagree": 0}, "on_each_pair's_order": {"agree": 3, "disagree": 0}, "mean_difference": 2.1, "mean_absolute_difference_as_percent_of_the_mean_size": 6.0, "mean_absolute_difference_in_changes_between_members_as_percent_of_their_mean_size": 13.9}}}, {"quantity": "the barrier on the lowest free path found, in meV per formula unit", "methods_and_checks": ["DFT, from structures that the learned potential PET-MAD proposed. Each semilocal functional has its own relaxations, and any other method is a single point on those of r²SCAN+rVV10. A barrier is its top over the starting state, so it leaves out the larger climb from any lower structure on the way. On a free path the rows of atoms needn't reverse in step, so its barrier depends on the cell's size. The main method is r²SCAN+rVV10. The other methods have only the saddle that is highest in the main one. Barriers have no measured values. The nearest checks against measurements follow, for r²SCAN+rVV10. The steepest slope of a uniform reversal's energy against its polarisation, in stress-free cells, against alloy films' coercive fields: 4.0 times as large on 9 values (mark 50%). This missed our marks. In clamped AlScN it's 6 times. Films switch by nuclei and moving walls. That slope's relative changes, against those of coercive fields: the changes are 39% off; 12 of 14 go the right way. This met our marks."], "members": [{"member": "ZnO", "r²SCAN+rVV10": 61.8, "r²SCAN": 57.7, "PBEsol": 56.0, "LDA": 62.5, "HSE06": 53.0}, {"member": "BeO", "r²SCAN+rVV10": 42.9, "r²SCAN": 40.1, "PBEsol": 40.8, "LDA": 45.4, "HSE06": 37.6}, {"member": "ZnS", "r²SCAN+rVV10": 76.3, "r²SCAN": 70.5, "PBEsol": 69.7, "LDA": 76.9, "HSE06": 65.0}], "agreement": {"margin": 2.0, "all methods": {"on_each_member's_sign": {"agree": 3, "disagree": 0}, "on_each_pair's_order": {"agree": 3, "disagree": 0}}, "r²SCAN against r²SCAN+rVV10": {"on_each_member's_sign": {"agree": 3, "disagree": 0}, "on_each_pair's_order": {"agree": 3, "disagree": 0}, "mean_difference": -4.23, "mean_absolute_difference_as_percent_of_the_mean_size": 7.0, "mean_absolute_difference_in_changes_between_members_as_percent_of_their_mean_size": 9.0}, "PBEsol against r²SCAN+rVV10": {"on_each_member's_sign": {"agree": 3, "disagree": 0}, "on_each_pair's_order": {"agree": 3, "disagree": 0}, "mean_difference": -4.83, "mean_absolute_difference_as_percent_of_the_mean_size": 8.0, "mean_absolute_difference_in_changes_between_members_as_percent_of_their_mean_size": 13.5}, "LDA against r²SCAN+rVV10": {"on_each_member's_sign": {"agree": 3, "disagree": 0}, "on_each_pair's_order": {"agree": 3, "disagree": 0}, "mean_difference": 1.27, "mean_absolute_difference_as_percent_of_the_mean_size": 2.1, "mean_absolute_difference_in_changes_between_members_as_percent_of_their_mean_size": 5.7}, "HSE06 against r²SCAN+rVV10": {"on_each_member's_sign": {"agree": 3, "disagree": 0}, "on_each_pair's_order": {"agree": 3, "disagree": 0}, "mean_difference": -8.47, "mean_absolute_difference_as_percent_of_the_mean_size": 14.0, "mean_absolute_difference_in_changes_between_members_as_percent_of_their_mean_size": 18.0}}}, {"quantity": "the polarisation that reverses by the layered hexagonal structure, in μC/cm²", "methods_and_checks": ["DFT, from structures that the learned potential PET-MAD proposed. Each semilocal functional has its own relaxations, and any other method is a single point on those of r²SCAN+rVV10. The nearest checks against measurements follow, for r²SCAN+rVV10. The polarisation, against the remanent one of AlScN, AlBN, AlYN, AlGdN, GaScN and ZnMgO films: 7% off on 15 values (mark 10%); the changes are 37% off; 6 of 6 go the right way. This met our marks."], "members": [{"member": "ZnO", "r²SCAN+rVV10": 83.3, "r²SCAN": 82.9, "PBEsol": 83.4, "LDA": 85.9}, {"member": "BeO", "r²SCAN+rVV10": 105.4, "r²SCAN": 105.1, "PBEsol": 104.9, "LDA": 107.2}, {"member": "ZnS", "r²SCAN+rVV10": 61.8, "r²SCAN": 61.3, "PBEsol": 61.9, "LDA": 63.5}], "agreement": {"margin": 0.3, "all methods": {"on_each_member's_sign": {"agree": 3, "disagree": 0}, "on_each_pair's_order": {"agree": 3, "disagree": 0}}, "r²SCAN against r²SCAN+rVV10": {"on_each_member's_sign": {"agree": 3, "disagree": 0}, "on_each_pair's_order": {"agree": 3, "disagree": 0}, "mean_difference": -0.4, "mean_absolute_difference_as_percent_of_the_mean_size": 0.5, "mean_absolute_difference_in_changes_between_members_as_percent_of_their_mean_size": 0.5}, "PBEsol against r²SCAN+rVV10": {"on_each_member's_sign": {"agree": 3, "disagree": 0}, "on_each_pair's_order": {"agree": 3, "disagree": 0}, "mean_difference": -0.1, "mean_absolute_difference_as_percent_of_the_mean_size": 0.3, "mean_absolute_difference_in_changes_between_members_as_percent_of_their_mean_size": 1.4}, "LDA against r²SCAN+rVV10": {"on_each_member's_sign": {"agree": 3, "disagree": 0}, "on_each_pair's_order": {"agree": 3, "disagree": 0}, "mean_difference": 2.03, "mean_absolute_difference_as_percent_of_the_mean_size": 2.4, "mean_absolute_difference_in_changes_between_members_as_percent_of_their_mean_size": 2.1}}}]}